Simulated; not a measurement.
{"formula": "HfZrNb2", "space_group": "Cmm2", "property": "Bader charges", "method": {"name": "r²SCAN, with Bader's analysis of the density", "program": "our DFT code", "known_error": "In our tests on over 100 crystals, our DFT code's and VASP's mean charges of an element differed by 0.01 e in the median, and by about 0.3 e at most, in perchlorates, where our DFT code's match a calculation with all the electrons."}, "notes": ["Sites are numbered by element in the order of the structure's list, and are given only where an element's atoms differ by 0.05 e or more.", "A Bader charge is not an oxidation state: in a salt it's usually smaller, and in an alloy it also counts how the atoms share the space.", "Our own script averages the atoms' charges, and gives any maximum of the density on a bond between two like atoms of a non-metal or metalloid to those atoms.", "Electrons between the atoms, as in an electride, count as an atom's unless the density has a maximum there.", "The values leave out spin–orbit coupling."], "structure": {"cell": {"a": 3.35, "b": 5.048, "c": 9.606}, "sites": [["Hf", "2a", 0, 0, 0], ["Zr", "2b", 0, 0.5, 0.2862], ["Nb", "2a", 0, 0, 0.5356], ["Nb", "2b", 0, 0.5, 0.7533]], "relaxed_in": "r²SCAN", "starting_structure": "a calculated one from the Materials Project"}, "values": {"mean_charges_e": {"Hf": 0.1, "Zr": 0.33, "Nb": -0.22}, "charges_of_unlike_sites_e": {"Nb1": -0.25, "Nb2": -0.19}, "mean_basin_volumes_Å3": {"Hf": 21.7, "Zr": 20.2, "Nb": 19.7}}, "ground_state": {"method": "r²SCAN", "program": "our DFT code", "energy_above_hull_meV_per_atom": 115, "magnetic_order": "none"}, "run_times": {"this_property": ["Our DFT code, r²SCAN single point with Bader charges (4 atoms, 2,904 k-points): 74 s on 4 vCPUs (Intel Xeon)."]}}